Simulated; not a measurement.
{"series": "Core levels of the products of the adsorption of PF5 on the metals, nitrides and oxides that meet in selective deposition", "what_changes": "the surface", "about": "These values are gathered from the members' own records, and the series may have further members that aren't given here. A pair of members is compared in the methods that have both. The methods disagree on it if two put it in opposite orders, each by more than any stated margin, and it's otherwise too close to tell if one is within that margin. Signs are counted likewise. A percentage is null where the mean size is within the margin. Agreement between methods doesn't show that they're right.", "quantities": [{"quantity": "P 2p3/2 binding energy from the clean face's vacuum level, in eV", "methods_and_checks": ["Plane-wave PAW DFT in VASP 6.6.1, as the difference of total energies with and without a core hole, corrected on a surface for the hole's periodic images. Each functional takes the same structure, which r²SCAN+rVV10 in our DFT code relaxed, mostly from a learned potential's proposal. Each element's binding energies are tied to one measured line, so the functionals' agreement on their size shows little, and it's their changes between members that test them. The runs have a frozen core, and on our test molecules r²SCAN's 2p shifts of Al, Si, P and S were on average 6 to 7% larger than all-electron PySCF's, by up to 0.6 eV, and some metals' were off by as large a share or more. A small shift whose initial- and final-state parts nearly cancel can be off by a larger one. A member with unlike atoms of an element gives the sort that its note names. Unless the quantity names an element, that atom can be of another element from one member to the next, as the one that binds comes first. Outside metals each face has its own zero, its vacuum level, so a change of binding energy between faces includes that of their potentials, and spectra wouldn't show it as it stands. Members can differ in their site and coverage, and their own records have the known errors."], "members": [{"member": "hydroxylated α-Al₂O₃(0001), with 15.3 bridging OH per nm²", "note": "2p3/2 of P in F4P, bonded to 4 F, and to O of the surface; its sort is unchecked against measurements", "r²SCAN": 141.28, "HSE06": 141.44, "PBEsol": 140.8}, {"member": "α-cristobalite SiO₂(101) with 4.9 single silanols per nm²", "note": "2p3/2 of P in F4P, bonded to 4 F, and to O of the surface; its sort is unchecked against measurements", "r²SCAN": 142.51, "HSE06": 142.68, "PBEsol": 142.04}], "agreement": {"margin": 0.1, "all methods": {"on_each_member's_sign": {"agree": 2, "disagree": 0}, "on_each_pair's_order": {"agree": 1, "disagree": 0}}, "HSE06 against r²SCAN": {"on_each_member's_sign": {"agree": 2, "disagree": 0}, "on_each_pair's_order": {"agree": 1, "disagree": 0}, "mean_difference": 0.165, "mean_absolute_difference_as_percent_of_the_mean_size": 0.1, "mean_absolute_difference_in_changes_between_members_as_percent_of_their_mean_size": 0.8}, "PBEsol against r²SCAN": {"on_each_member's_sign": {"agree": 2, "disagree": 0}, "on_each_pair's_order": {"agree": 1, "disagree": 0}, "mean_difference": -0.475, "mean_absolute_difference_as_percent_of_the_mean_size": 0.3, "mean_absolute_difference_in_changes_between_members_as_percent_of_their_mean_size": 0.8}}}, {"quantity": "shift from free PF5's P bonded to 5 F, in eV", "methods_and_checks": ["Plane-wave PAW DFT in VASP 6.6.1, as the difference of total energies with and without a core hole, corrected on a surface for the hole's periodic images. Each functional takes the same structure, which r²SCAN+rVV10 in our DFT code relaxed, mostly from a learned potential's proposal. Each element's binding energies are tied to one measured line, so the functionals' agreement on their size shows little, and it's their changes between members that test them. The runs have a frozen core, and on our test molecules r²SCAN's 2p shifts of Al, Si, P and S were on average 6 to 7% larger than all-electron PySCF's, by up to 0.6 eV, and some metals' were off by as large a share or more. A small shift whose initial- and final-state parts nearly cancel can be off by a larger one. A member with unlike atoms of an element gives the sort that its note names. Unless the quantity names an element, that atom can be of another element from one member to the next, as the one that binds comes first. Outside metals each face has its own zero, its vacuum level, so a change of binding energy between faces includes that of their potentials, and spectra wouldn't show it as it stands. Members can differ in their site and coverage, and their own records have the known errors."], "members": [{"member": "hydroxylated α-Al₂O₃(0001), with 15.3 bridging OH per nm²", "note": "2p3/2 of P in F4P, bonded to 4 F, and to O of the surface; counted from free PF5's P bonded to 5 F; its sort is unchecked against measurements", "r²SCAN": -3.22, "HSE06": -3.24, "PBEsol": -3.21}, {"member": "α-cristobalite SiO₂(101) with 4.9 single silanols per nm²", "note": "2p3/2 of P in F4P, bonded to 4 F, and to O of the surface; counted from free PF5's P bonded to 5 F; its sort is unchecked against measurements", "r²SCAN": -1.99, "HSE06": -2.0, "PBEsol": -1.97}], "agreement": {"margin": 0.1, "all methods": {"on_each_member's_sign": {"agree": 2, "disagree": 0}, "on_each_pair's_order": {"agree": 1, "disagree": 0}}, "HSE06 against r²SCAN": {"on_each_member's_sign": {"agree": 2, "disagree": 0}, "on_each_pair's_order": {"agree": 1, "disagree": 0}, "mean_difference": -0.015, "mean_absolute_difference_as_percent_of_the_mean_size": 0.6, "mean_absolute_difference_in_changes_between_members_as_percent_of_their_mean_size": 0.8}, "PBEsol against r²SCAN": {"on_each_member's_sign": {"agree": 2, "disagree": 0}, "on_each_pair's_order": {"agree": 1, "disagree": 0}, "mean_difference": 0.015, "mean_absolute_difference_as_percent_of_the_mean_size": 0.6, "mean_absolute_difference_in_changes_between_members_as_percent_of_their_mean_size": 0.8}}}, {"quantity": "F 1s binding energy from the clean face's vacuum level, in eV", "methods_and_checks": ["Plane-wave PAW DFT in VASP 6.6.1, as the difference of total energies with and without a core hole, corrected on a surface for the hole's periodic images. Each functional takes the same structure, which r²SCAN+rVV10 in our DFT code relaxed, mostly from a learned potential's proposal. Each element's binding energies are tied to one measured line, so the functionals' agreement on their size shows little, and it's their changes between members that test them. The runs have a frozen core, and on our test molecules r²SCAN's 2p shifts of Al, Si, P and S were on average 6 to 7% larger than all-electron PySCF's, by up to 0.6 eV, and some metals' were off by as large a share or more. A small shift whose initial- and final-state parts nearly cancel can be off by a larger one. A member with unlike atoms of an element gives the sort that its note names. Unless the quantity names an element, that atom can be of another element from one member to the next, as the one that binds comes first. Outside metals each face has its own zero, its vacuum level, so a change of binding energy between faces includes that of their potentials, and spectra wouldn't show it as it stands. Members can differ in their site and coverage, and their own records have the known errors."], "members": [{"member": "hydroxylated α-Al₂O₃(0001), with 15.3 bridging OH per nm²", "note": "1s of F, bonded to 2 Al of the surface; its sort is unchecked against measurements", "r²SCAN": 689.5, "HSE06": 689.33, "PBEsol": 689.43}, {"member": "α-cristobalite SiO₂(101) with 4.9 single silanols per nm²", "note": "1s of F, bonded to Si of the surface; its sort is unchecked against measurements", "r²SCAN": 692.46, "HSE06": 692.41, "PBEsol": 692.34}], "agreement": {"margin": 0.1, "all methods": {"on_each_member's_sign": {"agree": 2, "disagree": 0}, "on_each_pair's_order": {"agree": 1, "disagree": 0}}, "HSE06 against r²SCAN": {"on_each_member's_sign": {"agree": 2, "disagree": 0}, "on_each_pair's_order": {"agree": 1, "disagree": 0}, "mean_difference": -0.11, "mean_absolute_difference_as_percent_of_the_mean_size": 0.0, "mean_absolute_difference_in_changes_between_members_as_percent_of_their_mean_size": 4.1}, "PBEsol against r²SCAN": {"on_each_member's_sign": {"agree": 2, "disagree": 0}, "on_each_pair's_order": {"agree": 1, "disagree": 0}, "mean_difference": -0.095, "mean_absolute_difference_as_percent_of_the_mean_size": 0.0, "mean_absolute_difference_in_changes_between_members_as_percent_of_their_mean_size": 1.7}}}, {"quantity": "shift from free PF5's F bonded to P, in eV", "methods_and_checks": ["Plane-wave PAW DFT in VASP 6.6.1, as the difference of total energies with and without a core hole, corrected on a surface for the hole's periodic images. Each functional takes the same structure, which r²SCAN+rVV10 in our DFT code relaxed, mostly from a learned potential's proposal. Each element's binding energies are tied to one measured line, so the functionals' agreement on their size shows little, and it's their changes between members that test them. The runs have a frozen core, and on our test molecules r²SCAN's 2p shifts of Al, Si, P and S were on average 6 to 7% larger than all-electron PySCF's, by up to 0.6 eV, and some metals' were off by as large a share or more. A small shift whose initial- and final-state parts nearly cancel can be off by a larger one. A member with unlike atoms of an element gives the sort that its note names. Unless the quantity names an element, that atom can be of another element from one member to the next, as the one that binds comes first. Outside metals each face has its own zero, its vacuum level, so a change of binding energy between faces includes that of their potentials, and spectra wouldn't show it as it stands. Members can differ in their site and coverage, and their own records have the known errors."], "members": [{"member": "hydroxylated α-Al₂O₃(0001), with 15.3 bridging OH per nm²", "note": "1s of F, bonded to 2 Al of the surface; counted from free PF5's F bonded to P (the mean of 5 such atoms, at 694.83 eV in r²SCAN, which lie from 694.15 to 695.28); its sort is unchecked against measurements", "r²SCAN": -5.33, "HSE06": -5.49, "PBEsol": -5.32}, {"member": "α-cristobalite SiO₂(101) with 4.9 single silanols per nm²", "note": "1s of F, bonded to Si of the surface; counted from free PF5's F bonded to P (the mean of 5 such atoms, at 694.83 eV in r²SCAN, which lie from 694.15 to 695.28); its sort is unchecked against measurements", "r²SCAN": -2.37, "HSE06": -2.41, "PBEsol": -2.41}], "agreement": {"margin": 0.1, "all methods": {"on_each_member's_sign": {"agree": 2, "disagree": 0}, "on_each_pair's_order": {"agree": 1, "disagree": 0}}, "HSE06 against r²SCAN": {"on_each_member's_sign": {"agree": 2, "disagree": 0}, "on_each_pair's_order": {"agree": 1, "disagree": 0}, "mean_difference": -0.1, "mean_absolute_difference_as_percent_of_the_mean_size": 2.6, "mean_absolute_difference_in_changes_between_members_as_percent_of_their_mean_size": 4.1}, "PBEsol against r²SCAN": {"on_each_member's_sign": {"agree": 2, "disagree": 0}, "on_each_pair's_order": {"agree": 1, "disagree": 0}, "mean_difference": -0.015, "mean_absolute_difference_as_percent_of_the_mean_size": 0.6, "mean_absolute_difference_in_changes_between_members_as_percent_of_their_mean_size": 1.7}}}, {"quantity": "shift from the substrate's own line, of a surface atom that the species has changed, in eV", "methods_and_checks": ["Plane-wave PAW DFT in VASP 6.6.1, as the difference of total energies with and without a core hole, corrected on a surface for the hole's periodic images. Each functional takes the same structure, which r²SCAN+rVV10 in our DFT code relaxed, mostly from a learned potential's proposal. Each element's binding energies are tied to one measured line, so the functionals' agreement on their size shows little, and it's their changes between members that test them. The runs have a frozen core, and on our test molecules r²SCAN's 2p shifts of Al, Si, P and S were on average 6 to 7% larger than all-electron PySCF's, by up to 0.6 eV, and some metals' were off by as large a share or more. A small shift whose initial- and final-state parts nearly cancel can be off by a larger one. A member with unlike atoms of an element gives the sort that its note names. Unless the quantity names an element, that atom can be of another element from one member to the next, as the one that binds comes first. Outside metals each face has its own zero, its vacuum level, so a change of binding energy between faces includes that of their potentials, and spectra wouldn't show it as it stands. Members can differ in their site and coverage, and their own records have the known errors."], "members": [{"member": "hydroxylated α-Al₂O₃(0001), with 15.3 bridging OH per nm²", "note": "2p3/2 of surface Al bonded to 5 O, and to F of the species; the mean of 1 at 0.15 and 1 at 0.53 in r²SCAN; its sort is unchecked against measurements", "r²SCAN": 0.34, "HSE06": 0.35, "PBEsol": 0.33}, {"member": "α-cristobalite SiO₂(101) with 4.9 single silanols per nm²", "note": "2p3/2 of surface Si bonded to 3 O, and to F of the species; its sort is unchecked against measurements", "r²SCAN": 0.43, "HSE06": 0.43, "PBEsol": 0.39}], "agreement": {"margin": 0.1, "all methods": {"on_each_member's_sign": {"agree": 2, "disagree": 0}, "on_each_pair's_order": {"agree": 0, "disagree": 0, "too_close_to_tell": 1}}, "HSE06 against r²SCAN": {"on_each_member's_sign": {"agree": 2, "disagree": 0}, "on_each_pair's_order": {"agree": 0, "disagree": 0, "too_close_to_tell": 1}, "mean_difference": 0.005, "mean_absolute_difference_as_percent_of_the_mean_size": 1.3, "mean_absolute_difference_in_changes_between_members_as_percent_of_their_mean_size": null}, "PBEsol against r²SCAN": {"on_each_member's_sign": {"agree": 2, "disagree": 0}, "on_each_pair's_order": {"agree": 0, "disagree": 0, "too_close_to_tell": 1}, "mean_difference": -0.025, "mean_absolute_difference_as_percent_of_the_mean_size": 6.5, "mean_absolute_difference_in_changes_between_members_as_percent_of_their_mean_size": null}}}]}